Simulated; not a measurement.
{"subject": "A step of wet etching: the Si–Ge bond of SiF₃–Ge(SiH₃)₃, attacked in water by peracetic acid, as an oxidant, with 3 further water molecules", "context": "The cluster is a free molecule that stands for one site of SiGe, with no lattice to hold it. The etchant is met in mixtures of HF, H₂O₂ and acetic acid. Clusters and etchants are crossed systematically, so this needn't be a workable etch, and one step's rate isn't a film's etch rate.", "cluster_smiles": "F[Si:1](F)(F)[Ge:2]([SiH3])([SiH3])[SiH3]", "etchant_smiles": "[OH:3][O:4]C(C)=O", "numbered_atoms": "1 is the centre, 2 leaves it, and 3 or an atom like it attacks, and parts from 4. Protons on N, O, S and halogens are free to move, so the names are of the starting forms.", "total_charge": 0, "method": {"search": "A learned potential (OrbMol-v2), with a correction for the solvent that we fitted to DFT, searched at random for the complexes, intermediates and saddles, with protons passing directly or by way of the other molecules. It kept only paths on which the named etchant breaks the named bond, though a water may bind the centre too, and which leave the cluster's other bonds whole. So an attack by another of the molecules, on another bond or on a capping group may be faster. Most of that search ran on a quicker network that we taught to copy the potential, which then refined the lowest. All structures are closed shells, so no path by way of radicals, or of the solid's own electrons and holes, was searched.", "structures_and_vibrations": "B3LYP-D4 in PySCF, in a C-PCM continuum of water with SMD's radii (but at least 2 Å for metals), then converged the lowest candidates, followed each saddle downhill to both its ends by relaxations in short steps, and gave the vibrations, by differences of its forces. Its basis is def2-SVP on H to F, and def2-TZVP on heavier atoms without the main groups' f functions, with diffuse functions on N, chalcogens and halogens. Every structure, vibration and energy here is from DFT or beyond. ", "energies": "Final energies are single points by PySCF, in the def2-TZVPD basis with density fitting, in SMD's continuum of water at 25 °C, with SMD18's radii for Br and I and at least 2 Å for each metal. Elements past Kr have def2's scalar-relativistic core potentials, and there is no other relativity, no spin–orbit coupling and no counterpoise correction. The second continuum is C-PCM, with 1.2 times the van der Waals radii (1.32 Å for H, and at least 2.4 Å for metals) and no surface tensions. The values in a vacuum are on the same structures. There most ions with two or more negative charges don't bind their last electrons, which only the basis holds in. CCSD(T) is a composite estimate of its basis limit in a vacuum, with ωB97M-V's solvation energy added: Hartree–Fock in quadruple zeta, MP2's correlation extrapolated from triple and quadruple zeta (both by PySCF), and Psi4's DLPNO-CCSD(T) less its local MP2 in triple zeta, with its normal cut-offs, but for a tight one on pairs and looser ones on triples. The bases are jun-cc-pV(n+d)Z for H, B to F and Al to Cl, cc-pwCVnZ for the d block, and aug-cc-pwCVnZ less its highest diffuse shell for the heavier p block, with core potentials from Cu on. The d block's outer cores and the heavier p block's d shells are correlated, and other cores are frozen. On 14 small reactions of ours, the local approximation was 0.014 eV (0.6% of their mean size) from canonical CCSD(T) on average, and at most 0.04 eV (3%), and bound every complex a little too weakly.", "charges_and_bond_orders": "Charges, Wiberg's bond orders (both in intrinsic atomic orbitals) and frontier levels are ωB97M-V's in SMD. Atoms are numbered by their lines in that point's own structure, and angles are in degrees.", "free_energies": "A free energy adds to each method's energy the zero-point and thermal terms of a rigid rotor and harmonic oscillator, with Grimme's free-rotor entropy for soft modes, at 1 mol/L. Each state is the lowest arrangement that was found for it, with no symmetry number or entropy of conformers, so values are for one bond. Changes of conformer and of hydrogen bonds, the moves of protons away from an intermediate's centre or within the reactants' and products' complexes, and a metal's uptake of water are all taken to be fast.", "barriers_and_rates": "The barrier is the largest rise in free energy along the path, from the separate reactants, their complex, or any intermediate that is reached before that rise's top. B3LYP-D4, with estimated thermal terms, judges which minima off the path are so reached. But where such a minimum seemed deep enough to raise the barrier, and its way in lay within about 30 kJ/mol of that top, ωB97M-V at 25 °C settles it for all methods. Every method's barrier is along the path that is lowest by ωB97M-V, which needn't be its own lowest. Rates are Eyring's, with no tunnelling or recrossing. The continuum is that of pure water at 25 °C at every temperature, which is a rough stand-in for a hot or concentrated bath, and its own entropy is counted in the energy. Bringing molecules together costs a gas's entropy here, so a barrier from the separate reactants probably grows too fast with temperature, by roughly 15 kJ/mol in 100 K, and these rates give no reliable activation energy."}, "known_errors": "These calculations missed their check against measurements, in every method. On 31 measured rates of molecules in water, ωB97M-V's barriers are 13 kJ/mol (17%) off on average, which is over a hundredfold in rate. It orders 49 of 53 clearly different pairs of molecules' rates rightly, but its differences are about as far off as the measured ones are large. Against 19 etch rates of Si, Ge and their compounds, each taken as one site's barrier, it's 27 kJ/mol (30%) off, and orders only 16 of 21 clear pairs rightly, so it doesn't predict selectivities. Its 22 activation energies are 30 kJ/mol (51%) too low on average. No molecule tested an oxidation, fluoride's attack on Si, or any bond of Si or Ge but Si–O, and nothing tested HfO₂, ZrO₂, a low-k film or any III–V compound but AlN. For bonds of Ge, ωB97M-V rightly makes SiGe slower than Si in TMAH, but with a barrier 40 kJ/mol (46%) too high. That of Ge in H₂O₂ is 57 (83%) too high, which wrongly makes it slower than Si there, though it really etches far faster. In our oxidations by peroxides, ωB97M-V is on average 14 kJ/mol (about 12% of the barrier) above CCSD(T) at 100 highest saddles whose O–O is over 1.7 Å, by up to 49, but on average level with it at 292 shorter ones. So a barrier with a long O–O is probably too high, and its choice between two mechanisms with unlike O–O lengths is unreliable. The products' complex is the lowest oxidised form that was found, which may lie further steps beyond the last saddle. In our own tests, three new searches in place of the one, with an earlier and less thorough way of following them up, moved 102 barriers by 4 kJ/mol (6%) on average, 13 of them by over 10, and by at most 26. Converging and vibrating the structures again in a triple-zeta basis on every atom moved 21 smaller cases' barriers by 1.2 kJ/mol (1.4%) on average, and by at most 4. The forces leave out the grid's response. Adding it, on a finer grid, moved 34 structures' free energies by 0.3 kJ/mol on average (0.4% of a typical barrier), and by at most 3.", "separate_reactants": {"about": "The zero of every level is the cluster alone at 1 mol/L, and the etchant together with its waters at 1 mol/L, each in the continuum.", "cluster": {"centre": "Si2", "centre's_charge": 1.73, "centre's_neighbours": [{"atoms": "Si2–Ge5", "group": "Ge(Si)(Si)(Si), which leaves", "length_ang": 2.363, "bond_order": 0.93, "charge": -0.39}, {"atoms": "Si2–F1", "group": "F", "length_ang": 1.606, "bond_order": 0.65, "charge": -0.57, "hydrogen_bonds_accepted": 0, "angle_from_the_leaving_atom": 114}, {"atoms": "Si2–F3", "group": "F", "length_ang": 1.607, "bond_order": 0.65, "charge": -0.57, "hydrogen_bonds_accepted": 0, "angle_from_the_leaving_atom": 114}, {"atoms": "Si2–F4", "group": "F", "length_ang": 1.606, "bond_order": 0.65, "charge": -0.57, "hydrogen_bonds_accepted": 0, "angle_from_the_leaving_atom": 114}], "highest_filled_eV": -9.93, "lowest_empty_eV": 0.764}, "etchant_with_its_waters": {"molecules": "C₂H₄O₃ + 3 H₂O", "highest_filled_eV": -11.032}}, "mechanism": "oxidation in several steps", "lowest_path_found": [{"point": "the reactants' complex", "molecules": "GeSi₄H₉F₃ + C₂H₄O₃ + 3 H₂O", "free_energy_at_25_C_kJ_per_mol": {"ωB97M-V": 23.7, "PBE0-D3(BJ)": 30.4, "r²SCAN-D4": 25.4, "LC-ωPBE-D3(BJ)": 26.9, "ωB97M-V in C-PCM": 29.8}, "energy_without_thermal_terms_by_ωB97M-V_kJ_per_mol": -33.5, "centre": "Si2", "centre's_charge": 1.71, "centre's_neighbours": [{"atoms": "Si2–Ge5", "group": "Ge(Si)(Si)(Si), which leaves", "length_ang": 2.366, "bond_order": 0.93, "charge": -0.37}, {"atoms": "Si2–F1", "group": "F", "length_ang": 1.606, "bond_order": 0.64, "charge": -0.57, "hydrogen_bonds_accepted": 0, "angle_from_the_leaving_atom": 118}, {"atoms": "Si2–F3", "group": "F", "length_ang": 1.605, "bond_order": 0.65, "charge": -0.57, "hydrogen_bonds_accepted": 0, "angle_from_the_leaving_atom": 117}, {"atoms": "Si2–F4", "group": "F", "length_ang": 1.617, "bond_order": 0.63, "charge": -0.58, "hydrogen_bonds_accepted": 0, "angle_from_the_leaving_atom": 109}]}, {"point": "saddle 1", "what": "Between the two ends of its descents, Si2–O9 forms and H30 moves from O9 to O14.", "unstable_mode_per_cm": "379i", "that_mode_mostly_changes": ["O14–H30", "O9–H30"], "free_energy_at_25_C_kJ_per_mol": {"ωB97M-V": 30.5, "PBE0-D3(BJ)": 32.5, "r²SCAN-D4": 22.8, "LC-ωPBE-D3(BJ)": 29.8, "ωB97M-V in C-PCM": 42.0}, "energy_without_thermal_terms_by_ωB97M-V_kJ_per_mol": -25.3, "centre": "Si2", "centre's_charge": 1.69, "centre's_neighbours": [{"atoms": "Si2–Ge5", "group": "Ge(Si)(Si)(Si), which leaves", "length_ang": 2.378, "bond_order": 0.9, "charge": -0.37}, {"atoms": "Si2–F1", "group": "F", "length_ang": 1.625, "bond_order": 0.61, "charge": -0.58, "hydrogen_bonds_accepted": 0, "angle_from_the_leaving_atom": 123}, {"atoms": "Si2–F3", "group": "F", "length_ang": 1.623, "bond_order": 0.62, "charge": -0.58, "hydrogen_bonds_accepted": 0, "angle_from_the_leaving_atom": 122}, {"atoms": "Si2–F4", "group": "F", "length_ang": 1.659, "bond_order": 0.56, "charge": -0.61, "hydrogen_bonds_accepted": 0, "angle_from_the_leaving_atom": 98}, {"atoms": "Si2–O9", "group": "OH(O)", "length_ang": 2.114, "bond_order": 0.28, "charge": -0.41, "hydrogen_bonds_accepted": 0, "angle_from_the_leaving_atom": 89}], "other_changing_bonds": [{"atoms": "O9–H30", "length_ang": 1.173, "bond_order": 0.46}, {"atoms": "O14–H30", "length_ang": 1.248, "bond_order": 0.38}]}, {"point": "intermediate 1", "what": "an adduct", "molecules": "GeSi₄C₂H₁₂O₃F₃⁻ + H₃O⁺ + 2 H₂O", "free_energy_at_25_C_kJ_per_mol": {"ωB97M-V": 20.2, "PBE0-D3(BJ)": 21.5, "r²SCAN-D4": 5.1, "LC-ωPBE-D3(BJ)": 23.3, "ωB97M-V in C-PCM": 34.6}, "energy_without_thermal_terms_by_ωB97M-V_kJ_per_mol": -43.7, "centre": "Si2", "centre's_charge": 1.7, "centre's_neighbours": [{"atoms": "Si2–Ge5", "group": "Ge(Si)(Si)(Si), which leaves", "length_ang": 2.413, "bond_order": 0.81, "charge": -0.37}, {"atoms": "Si2–F1", "group": "F", "length_ang": 1.722, "bond_order": 0.48, "charge": -0.61, "hydrogen_bonds_accepted": 1, "angle_from_the_leaving_atom": 90}, {"atoms": "Si2–F3", "group": "F", "length_ang": 1.64, "bond_order": 0.6, "charge": -0.59, "hydrogen_bonds_accepted": 0, "angle_from_the_leaving_atom": 133}, {"atoms": "Si2–F4", "group": "F", "length_ang": 1.636, "bond_order": 0.6, "charge": -0.6, "hydrogen_bonds_accepted": 0, "angle_from_the_leaving_atom": 119}, {"atoms": "Si2–O9", "group": "O(O)", "length_ang": 1.774, "bond_order": 0.55, "charge": -0.53, "hydrogen_bonds_accepted": 0, "angle_from_the_leaving_atom": 84}]}, {"point": "saddle 2", "what": "Between the two ends of its descents, Si2–O13 forms.", "unstable_mode_per_cm": "62i", "that_mode_mostly_changes": ["Si2–O13"], "free_energy_at_25_C_kJ_per_mol": {"ωB97M-V": 40.7, "PBE0-D3(BJ)": 46.2, "r²SCAN-D4": 34.5, "LC-ωPBE-D3(BJ)": 42.5, "ωB97M-V in C-PCM": 59.8}, "energy_without_thermal_terms_by_ωB97M-V_kJ_per_mol": -33.4, "centre": "Si2", "centre's_charge": 1.66, "centre's_neighbours": [{"atoms": "Si2–Ge5", "group": "Ge(Si)(Si)(Si), which leaves", "length_ang": 2.409, "bond_order": 0.83, "charge": -0.36}, {"atoms": "Si2–F1", "group": "F", "length_ang": 1.69, "bond_order": 0.52, "charge": -0.63, "hydrogen_bonds_accepted": 0, "angle_from_the_leaving_atom": 92}, {"atoms": "Si2–F3", "group": "F", "length_ang": 1.649, "bond_order": 0.57, "charge": -0.61, "hydrogen_bonds_accepted": 0, "angle_from_the_leaving_atom": 107}, {"atoms": "Si2–F4", "group": "F", "length_ang": 1.735, "bond_order": 0.46, "charge": -0.59, "hydrogen_bonds_accepted": 1, "angle_from_the_leaving_atom": 91}, {"atoms": "Si2–O9", "group": "O(O)", "length_ang": 1.806, "bond_order": 0.53, "charge": -0.48, "hydrogen_bonds_accepted": 1, "angle_from_the_leaving_atom": 156}, {"atoms": "Si2–O13", "group": "O(C)", "length_ang": 2.341, "bond_order": 0.17, "charge": -0.53, "hydrogen_bonds_accepted": 1, "angle_from_the_leaving_atom": 84}]}, {"point": "intermediate 2", "what": "an adduct", "molecules": "GeSi₄C₂H₁₂O₃F₃⁻ + H₃O⁺ + 2 H₂O", "free_energy_at_25_C_kJ_per_mol": {"ωB97M-V": 18.6, "PBE0-D3(BJ)": 20.4, "r²SCAN-D4": 3.3, "LC-ωPBE-D3(BJ)": 20.4, "ωB97M-V in C-PCM": 38.6}, "energy_without_thermal_terms_by_ωB97M-V_kJ_per_mol": -49.0, "centre": "Si2", "centre's_charge": 1.67, "centre's_neighbours": [{"atoms": "Si2–Ge5", "group": "Ge(Si)(Si)(Si), which leaves", "length_ang": 2.429, "bond_order": 0.76, "charge": -0.38}, {"atoms": "Si2–F1", "group": "F", "length_ang": 1.736, "bond_order": 0.46, "charge": -0.61, "hydrogen_bonds_accepted": 1, "angle_from_the_leaving_atom": 94}, {"atoms": "Si2–F3", "group": "F", "length_ang": 1.672, "bond_order": 0.53, "charge": -0.63, "hydrogen_bonds_accepted": 0, "angle_from_the_leaving_atom": 101}, {"atoms": "Si2–F4", "group": "F", "length_ang": 1.698, "bond_order": 0.5, "charge": -0.64, "hydrogen_bonds_accepted": 0, "angle_from_the_leaving_atom": 95}, {"atoms": "Si2–O9", "group": "O(O)", "length_ang": 1.842, "bond_order": 0.48, "charge": -0.48, "hydrogen_bonds_accepted": 1, "angle_from_the_leaving_atom": 87}, {"atoms": "Si2–O13", "group": "O(C)", "length_ang": 1.915, "bond_order": 0.38, "charge": -0.52, "hydrogen_bonds_accepted": 0, "angle_from_the_leaving_atom": 169}], "imaginary_modes_counted_as_real_per_cm": ["16i"]}, {"point": "saddle 3", "what": "Between the two ends of its descents, Ge5–O9 forms, Si2–Ge5 breaks and O9–O10 breaks.", "unstable_mode_per_cm": "447i", "that_mode_mostly_changes": ["O9–O10", "Ge5–O9"], "free_energy_at_25_C_kJ_per_mol": {"ωB97M-V": 39.7, "PBE0-D3(BJ)": 33.4, "r²SCAN-D4": -1.0, "LC-ωPBE-D3(BJ)": 51.9, "ωB97M-V in C-PCM": 63.5}, "energy_without_thermal_terms_by_ωB97M-V_kJ_per_mol": -30.2, "centre": "Si2", "centre's_charge": 1.72, "centre's_neighbours": [{"atoms": "Si2–Ge5", "group": "Ge(Si)(Si)(Si), which leaves", "length_ang": 2.476, "bond_order": 0.66, "charge": -0.36}, {"atoms": "Si2–F1", "group": "F", "length_ang": 1.738, "bond_order": 0.46, "charge": -0.61, "hydrogen_bonds_accepted": 1, "angle_from_the_leaving_atom": 92}, {"atoms": "Si2–F3", "group": "F", "length_ang": 1.699, "bond_order": 0.5, "charge": -0.65, "hydrogen_bonds_accepted": 0, "angle_from_the_leaving_atom": 94}, {"atoms": "Si2–F4", "group": "F", "length_ang": 1.666, "bond_order": 0.54, "charge": -0.62, "hydrogen_bonds_accepted": 0, "angle_from_the_leaving_atom": 101}, {"atoms": "Si2–O9", "group": "O(O)", "length_ang": 1.771, "bond_order": 0.54, "charge": -0.49, "hydrogen_bonds_accepted": 1, "angle_from_the_leaving_atom": 80}, {"atoms": "Si2–O13", "group": "O(C)", "length_ang": 1.87, "bond_order": 0.41, "charge": -0.54, "hydrogen_bonds_accepted": 0, "angle_from_the_leaving_atom": 165}], "other_changing_bonds": [{"atoms": "Ge5–O9", "length_ang": 2.772, "bond_order": 0.11}, {"atoms": "O9–O10", "length_ang": 1.605, "bond_order": 0.79}]}, {"point": "the products' complex", "molecules": "GeSi₄H₁₀O₂F₃⁻ + C₂H₄O₂ + H₃O⁺ + H₂O", "free_energy_at_25_C_kJ_per_mol": {"ωB97M-V": -429.0, "PBE0-D3(BJ)": -410.9, "r²SCAN-D4": -424.4, "LC-ωPBE-D3(BJ)": -426.9, "ωB97M-V in C-PCM": -415.4}, "energy_without_thermal_terms_by_ωB97M-V_kJ_per_mol": -504.3, "centre": "Si2", "centre's_charge": 1.98, "centre's_neighbours": [{"atoms": "Si2–Ge5", "group": "Ge(O)(Si)(Si)(Si), which leaves", "length_ang": 3.218, "bond_order": 0, "charge": 0.3}, {"atoms": "Si2–F1", "group": "F", "length_ang": 1.637, "bond_order": 0.6, "charge": -0.6, "hydrogen_bonds_accepted": 0}, {"atoms": "Si2–F3", "group": "F", "length_ang": 1.735, "bond_order": 0.46, "charge": -0.61, "hydrogen_bonds_accepted": 1}, {"atoms": "Si2–F4", "group": "F", "length_ang": 1.702, "bond_order": 0.51, "charge": -0.63, "hydrogen_bonds_accepted": 0}, {"atoms": "Si2–O9", "group": "O(Ge)", "length_ang": 1.661, "bond_order": 0.69, "charge": -0.93, "hydrogen_bonds_accepted": 1}, {"atoms": "Si2–O14", "group": "OH", "length_ang": 1.673, "bond_order": 0.69, "charge": -0.88, "hydrogen_bonds_accepted": 1}]}], "barrier": {"at_25_C_kJ_per_mol": {"ωB97M-V": 40.7, "PBE0-D3(BJ)": 46.2, "r²SCAN-D4": 34.5, "LC-ωPBE-D3(BJ)": 51.9, "ωB97M-V in C-PCM": 63.5}, "range_over_the_methods_kJ_per_mol": 29.0, "that_range_as_percent_of_ωB97M-V's_barrier": 71, "by_ωB97M-V_it_runs": "from the separate reactants to saddle 2", "its_parts_by_ωB97M-V_kJ_per_mol": {"energy_in_a_vacuum": 22.8, "the_continuum": -56.2, "zero_point_energy": 10.0, "thermal_enthalpy": -4.7, "minus_T_times_entropy": 68.9}, "the_same_rise_by_the_structures'_B3LYP-D4_kJ_per_mol": 52.3}, "rates": [{"celsius": 25, "barrier_by_ωB97M-V_kJ_per_mol": 40.7, "log10_of_the_rate_per_second_with_1_mol_per_L_of_etchant": {"ωB97M-V": 5.7, "PBE0-D3(BJ)": 4.7, "r²SCAN-D4": 6.8, "LC-ωPBE-D3(BJ)": 3.7, "ωB97M-V in C-PCM": 1.7}, "log10_of_the_dilute_rate_constant_from_the_separate_reactants_by_ωB97M-V_L_per_mol_s": 5.7}, {"celsius": 80, "barrier_by_ωB97M-V_kJ_per_mol": 53.0, "log10_of_the_rate_per_second_with_1_mol_per_L_of_etchant": {"ωB97M-V": 5.0, "PBE0-D3(BJ)": 4.2, "r²SCAN-D4": 5.9, "LC-ωPBE-D3(BJ)": 3.4, "ωB97M-V in C-PCM": 1.7}}], "another_path": {"mechanism": "oxidation in several steps", "points": ["the reactants' complex", "saddle 1", "intermediate 1", {"point": "saddle 4", "what": "Between the two ends of its descents, Ge5–O9 forms, Si2–Ge5 breaks, O9–O10 breaks and H30 moves from O14 to O13.", "unstable_mode_per_cm": "426i", "that_mode_mostly_changes": ["O9–O10", "Ge5–O9"], "free_energy_at_25_C_kJ_per_mol": {"ωB97M-V": 47.2, "PBE0-D3(BJ)": 35.2, "r²SCAN-D4": 1.8, "LC-ωPBE-D3(BJ)": 64.9, "ωB97M-V in C-PCM": 59.0}, "energy_without_thermal_terms_by_ωB97M-V_kJ_per_mol": -16.1, "centre": "Si2", "centre's_charge": 1.76, "centre's_neighbours": [{"atoms": "Si2–Ge5", "group": "Ge(Si)(Si)(Si), which leaves", "length_ang": 2.477, "bond_order": 0.68, "charge": -0.32}, {"atoms": "Si2–F1", "group": "F", "length_ang": 1.645, "bond_order": 0.59, "charge": -0.58, "hydrogen_bonds_accepted": 1, "angle_from_the_leaving_atom": 130}, {"atoms": "Si2–F3", "group": "F", "length_ang": 1.667, "bond_order": 0.54, "charge": -0.61, "hydrogen_bonds_accepted": 0, "angle_from_the_leaving_atom": 90}, {"atoms": "Si2–F4", "group": "F", "length_ang": 1.645, "bond_order": 0.58, "charge": -0.58, "hydrogen_bonds_accepted": 1, "angle_from_the_leaving_atom": 124}, {"atoms": "Si2–O9", "group": "O(O)", "length_ang": 1.709, "bond_order": 0.63, "charge": -0.54, "hydrogen_bonds_accepted": 0, "angle_from_the_leaving_atom": 74}], "other_changing_bonds": [{"atoms": "Ge5–O9", "length_ang": 2.602, "bond_order": 0.15}, {"atoms": "O9–O10", "length_ang": 1.628, "bond_order": 0.74}]}, "the products' complex"], "barrier_at_25_C_kJ_per_mol": {"ωB97M-V": 47.2, "PBE0-D3(BJ)": 35.2, "r²SCAN-D4": 25.4, "LC-ωPBE-D3(BJ)": 64.9, "ωB97M-V in C-PCM": 59.0}}, "other_minima": [{"point": "intermediate 3", "what": "an adduct", "molecules": "GeSi₄H₁₁OF₃ + C₂H₄O₃ + 2 H₂O", "free_energy_at_25_C_kJ_per_mol": {"ωB97M-V": 18.9, "PBE0-D3(BJ)": 20.5, "r²SCAN-D4": 15.0, "LC-ωPBE-D3(BJ)": 15.8, "ωB97M-V in C-PCM": 30.6}, "energy_without_thermal_terms_by_ωB97M-V_kJ_per_mol": -42.5, "centre": "Si2", "centre's_charge": 1.71, "centre's_neighbours": [{"atoms": "Si2–Ge5", "group": "Ge(Si)(Si)(Si), which leaves", "length_ang": 2.385, "bond_order": 0.86, "charge": -0.38}, {"atoms": "Si2–F1", "group": "F", "length_ang": 1.734, "bond_order": 0.46, "charge": -0.61, "hydrogen_bonds_accepted": 1, "angle_from_the_leaving_atom": 92}, {"atoms": "Si2–F3", "group": "F", "length_ang": 1.696, "bond_order": 0.51, "charge": -0.64, "hydrogen_bonds_accepted": 0, "angle_from_the_leaving_atom": 93}, {"atoms": "Si2–F4", "group": "F", "length_ang": 1.637, "bond_order": 0.61, "charge": -0.59, "hydrogen_bonds_accepted": 0, "angle_from_the_leaving_atom": 122}, {"atoms": "Si2–O14", "group": "OH₂", "length_ang": 1.728, "bond_order": 0.58, "charge": -0.72, "hydrogen_bonds_accepted": 0, "angle_from_the_leaving_atom": 124}]}], "net_reaction": {"about": "That bond's reaction with the neutral reagent, between separate molecules in the continuum with no explicit water, each at 1 mol/L but for water, which is pure. The path's own products may differ from these, as by taking up water. Against eight measured equilibria, ωB97M-V's net reactions are 28 kJ/mol (109%) too favourable for the four in which HF replaces a borate's OH, and 6 (47%) off on average for the rest.", "smiles": "CC(=O)OO + F[Si](F)(F)[Ge]([SiH3])([SiH3])[SiH3] >> CC(=O)O + F[Si](F)(F)[O][Ge]([SiH3])([SiH3])[SiH3]", "free_energy_at_25_C_kJ_per_mol": {"ωB97M-V": -445.1, "PBE0-D3(BJ)": -424.2, "r²SCAN-D4": -429.8, "LC-ωPBE-D3(BJ)": -438.6, "CCSD(T)": -451.8, "ωB97M-V in C-PCM": -443.4}, "energy_without_thermal_terms_by_ωB97M-V_kJ_per_mol": -450.1}, "other_saddles_or_held_points": {"about": "These are the structures' own B3LYP-D4 energies, with no thermal terms, above the reactants' complex. None is on the paths above.", "list": [{"between": ["the products' complex", "an adduct"], "is_a_saddle": true, "energy_kJ_per_mol": 4.9, "changing_bonds_ang": ["Si–Ge 2.50", "Si–O 1.79", "Ge–O 2.76", "O–O 1.58"]}, {"between": ["the reactants' complex", "intermediate 3"], "is_a_saddle": true, "energy_kJ_per_mol": 13.2, "changing_bonds_ang": ["Si–O 2.27"]}, {"between": ["intermediate 1", "an adduct"], "is_a_saddle": true, "energy_kJ_per_mol": 14.1, "changing_bonds_ang": ["Si–O 2.75"]}, {"between": ["intermediate 3", "an adduct"], "is_a_saddle": true, "energy_kJ_per_mol": 21.2, "changing_bonds_ang": ["Si–O 2.32", "O–H 1.06", "O–H 1.45"]}]}, "starts_in_the_search": 8196, "series": ["SiF₃ bound to a larger piece of Si or SiGe, in which what changes is the group that leaves", "SiF₃–Ge(SiH₃)₃ with each etchant"], "structures_ang": {"the separate cluster": ["F 2.058 0.476 2.458", "Si 2.004 -0.116 0.966", "F 2.585 -1.608 1.106", "F 3.147 0.687 0.173", "Ge -0.124 0.006 -0.054", "Si -0.904 2.239 0.319", "Si -1.477 -1.647 1.029", "Si 0.245 -0.470 -2.372", "H -2.232 2.390 -0.324", "H 0.051 3.207 -0.275", "H -1.024 2.487 1.777", "H -1.563 -1.350 2.480", "H -2.834 -1.613 0.431", "H -0.876 -2.989 0.828", "H -1.061 -0.440 -3.075", "H 0.857 -1.814 -2.514", "H 1.148 0.554 -2.952"], "the reactants' complex": ["F -0.125 -2.545 0.156", "Si 0.994 -1.813 -0.736", "F 0.274 -1.359 -2.097", "F 1.900 -3.059 -1.226", "Ge 2.368 -0.207 0.327", "Si 4.547 -1.191 0.431", "Si 2.397 1.759 -1.049", "Si 1.474 0.208 2.506", "O -0.890 0.060 0.129", "O -0.846 1.459 -0.136", "C -1.568 1.807 -1.227", "C -1.405 3.267 -1.518", "O -2.231 1.021 -1.870", "O -2.996 -1.674 -1.529", "O -3.757 -2.324 1.010", "O -2.491 -0.221 2.124", "H 4.511 -2.450 1.218", "H 5.479 -0.237 1.084", "H 5.038 -1.488 -0.939", "H 1.464 1.616 -2.192", "H 3.773 1.956 -1.572", "H 2.016 2.941 -0.238", "H 2.600 0.401 3.456", "H 0.640 1.434 2.494", "H 0.658 -0.946 2.955", "H -1.507 -0.005 0.942", "H -2.399 3.705 -1.688", "H -0.885 3.793 -0.708", "H -0.822 3.361 -2.448", "H -2.647 -0.757 -1.550", "H -3.734 -1.674 -2.156", "H -3.490 -2.139 0.073", "H -3.351 -3.177 1.226", "H -2.979 -1.036 1.825", "H -2.011 -0.483 2.926"], "saddle 1": ["F 2.121 -1.310 1.110", "Si 0.531 -1.602 1.270", "F 0.058 -2.879 0.386", "F 0.686 -2.456 2.683", "Ge -1.020 0.028 2.040", "Si -0.356 2.226 1.381", "Si -3.187 -0.491 1.159", "Si -1.085 -0.164 4.421", "O 0.601 -0.615 -0.598", "O -0.678 -0.639 -1.237", "C -0.821 0.355 -2.148", "C -2.182 0.309 -2.767", "O 0.055 1.154 -2.405", "O 2.067 -1.725 -2.172", "O 2.570 1.932 -1.412", "O 4.144 -0.160 -2.108", "H 1.125 2.348 1.389", "H -0.860 2.537 0.022", "H -0.920 3.217 2.335", "H -3.231 -1.895 0.678", "H -3.523 0.418 0.036", "H -4.209 -0.325 2.226", "H -1.972 0.887 4.984", "H 0.272 0.002 5.004", "H -1.617 -1.493 4.818", "H 2.560 2.051 -0.450", "H -2.753 -0.570 -2.447", "H -2.717 1.226 -2.475", "H -2.064 0.313 -3.861", "H 1.311 -1.169 -1.349", "H 2.297 -2.614 -1.856", "H 2.927 -1.187 -2.193", "H 1.675 1.598 -1.636", "H 4.548 0.027 -2.970", "H 3.647 0.664 -1.861"], "intermediate 1": ["F -1.830 -1.737 -0.535", "Si -1.453 -0.138 -0.021", "F -1.186 -0.701 1.496", "F -3.023 0.315 -0.103", "Ge -0.041 0.138 -1.959", "Si 1.384 -1.738 -2.357", "Si -1.558 0.217 -3.812", "Si 1.221 2.164 -1.993", "O -0.852 1.478 0.399", "O -1.463 2.057 1.598", "C -0.615 2.142 2.630", "C -1.267 2.801 3.810", "O 0.537 1.743 2.607", "O 1.901 -0.113 1.150", "O -0.248 -3.675 0.549", "O 1.563 -2.479 1.837", "H 2.367 -1.937 -1.262", "H 2.138 -1.525 -3.622", "H 0.584 -2.983 -2.501", "H -2.493 1.367 -3.676", "H -2.366 -1.030 -3.885", "H -0.826 0.369 -5.098", "H 2.053 2.233 -3.226", "H 0.314 3.342 -1.993", "H 2.132 2.268 -0.825", "H 1.678 -1.458 1.561", "H -2.323 3.029 3.627", "H -1.167 2.132 4.678", "H -0.717 3.730 4.029", "H 2.827 0.148 1.272", "H 1.362 0.570 1.619", "H -0.866 -3.047 0.114", "H 0.116 -4.222 -0.166", "H 1.307 -2.514 2.775", "H 0.811 -2.946 1.282"], "saddle 2": ["F 1.110 1.531 -1.832", "Si 1.013 1.372 -0.151", "F 2.248 2.423 0.149", "F 0.690 1.200 1.545", "Ge 1.957 -0.843 -0.242", "Si 1.865 -1.951 1.871", "Si 0.797 -2.217 -1.816", "Si 4.242 -0.726 -0.931", "O -0.309 2.602 -0.134", "O -1.301 2.417 -1.147", "C -1.636 1.131 -1.267", "C -2.778 0.885 -2.185", "O -0.996 0.282 -0.654", "O -2.306 -1.401 1.147", "O -2.334 2.738 1.844", "O -1.530 0.478 2.678", "H 2.606 -1.190 2.914", "H 0.455 -2.090 2.324", "H 2.452 -3.318 1.809", "H 0.451 -1.457 -3.046", "H -0.463 -2.751 -1.232", "H 1.623 -3.386 -2.229", "H 5.053 0.057 0.041", "H 4.855 -2.078 -1.045", "H 4.361 -0.062 -2.258", "H -1.892 -0.306 2.105", "H -2.439 0.207 -2.983", "H -3.568 0.373 -1.615", "H -3.163 1.819 -2.612", "H -1.854 -2.229 1.375", "H -1.865 -1.082 0.332", "H -0.602 0.635 2.350", "H -1.594 2.840 1.204", "H -3.141 2.749 1.305", "H -2.008 1.348 2.386"], "intermediate 2": ["F 0.412 -0.084 -1.397", "Si 0.678 1.242 -0.309", "F 0.998 2.216 -1.630", "F 1.174 2.482 0.740", "Ge -1.695 1.655 0.005", "Si -3.028 0.251 -1.390", "Si -2.437 1.342 2.254", "Si -2.201 3.922 -0.560", "O 0.576 0.074 1.112", "O 1.856 -0.560 1.433", "C 2.787 -0.166 0.602", "C 4.130 -0.759 0.793", "O 2.500 0.654 -0.291", "O 1.920 -2.240 -1.870", "O -0.804 -2.265 0.954", "O 1.015 -3.669 -0.014", "H -4.487 0.531 -1.270", "H -2.659 0.409 -2.823", "H -2.828 -1.183 -1.035", "H -1.547 2.060 3.208", "H -3.820 1.855 2.464", "H -2.436 -0.098 2.630", "H -3.640 4.245 -0.356", "H -1.408 4.866 0.275", "H -1.878 4.202 -1.986", "H 0.208 -3.105 0.390", "H 4.161 -1.392 1.688", "H 4.866 0.055 0.863", "H 4.364 -1.357 -0.102", "H 1.391 -1.412 -1.787", "H 1.729 -2.588 -2.755", "H 1.403 -3.123 -0.823", "H -1.558 -2.188 0.346", "H -0.403 -1.360 0.994", "H 0.661 -4.510 -0.354"], "saddle 3": ["F 0.206 -0.326 -1.484", "Si 0.463 1.187 -0.667", "F 0.876 2.672 0.048", "F 0.482 1.920 -2.162", "Ge -1.927 1.381 -0.052", "Si -3.205 -0.354 -1.082", "Si -2.409 1.432 2.282", "Si -2.649 3.478 -0.958", "O 0.471 0.373 0.907", "O 1.949 -0.126 1.283", "C 2.732 0.172 0.302", "C 4.157 -0.232 0.419", "O 2.286 0.772 -0.710", "O 1.916 -2.368 -1.736", "O -0.429 -2.145 1.397", "O 1.543 -3.396 0.523", "H -4.667 -0.192 -0.852", "H -2.978 -0.371 -2.552", "H -2.815 -1.687 -0.546", "H -3.809 1.859 2.554", "H -2.221 0.092 2.899", "H -1.505 2.389 2.976", "H -1.850 4.599 -0.393", "H -2.485 3.497 -2.436", "H -4.082 3.743 -0.656", "H 1.339 -4.342 0.424", "H 4.361 -0.705 1.386", "H 4.784 0.662 0.282", "H 4.377 -0.932 -0.402", "H 1.319 -1.583 -1.723", "H 2.813 -2.009 -1.826", "H 0.681 -2.902 0.899", "H -1.237 -2.361 0.904", "H -0.228 -1.200 1.183", "H 1.739 -2.998 -0.431"], "the products' complex": ["F -1.297 -2.999 0.376", "Si -1.711 -1.456 0.020", "F -1.380 -1.047 1.674", "F -2.064 -1.933 -1.574", "Ge 0.465 -0.257 -2.024", "Si 2.549 0.539 -1.137", "Si 0.638 -2.438 -3.013", "Si -0.760 1.329 -3.342", "O -0.533 -0.385 -0.454", "O 0.968 1.488 2.699", "C 1.572 0.428 2.875", "C 2.954 0.358 3.445", "O 1.068 -0.748 2.557", "O -3.270 -0.907 0.275", "O -0.761 1.835 0.810", "O -3.248 1.634 1.382", "H 3.103 -0.472 -0.201", "H 2.332 1.811 -0.403", "H 3.513 0.767 -2.244", "H -0.471 -2.696 -3.963", "H 0.653 -3.472 -1.949", "H 1.925 -2.496 -3.756", "H -0.025 1.614 -4.601", "H -2.096 0.768 -3.669", "H -0.934 2.589 -2.576", "H -3.395 0.712 1.056", "H 3.259 1.337 3.833", "H 3.003 -0.407 4.233", "H 3.641 0.050 2.640", "H -3.847 -0.975 -0.501", "H 0.142 -0.706 2.192", "H -1.745 1.840 1.116", "H -0.159 1.718 1.619", "H -3.446 1.607 2.332", "H -0.644 0.968 0.271"], "saddle 4": ["F 0.228 -1.712 1.497", "Si 0.731 -0.953 0.128", "F 1.860 -2.132 -0.212", "F -0.293 -1.457 -1.057", "Ge 2.473 0.781 -0.179", "Si 2.030 2.922 0.768", "Si 2.661 0.958 -2.557", "Si 4.463 -0.183 0.743", "O -0.043 0.538 0.437", "O -1.631 0.394 0.768", "C -2.401 0.981 -0.122", "C -1.807 1.857 -1.176", "O -3.617 0.759 -0.023", "O -3.939 -1.648 0.976", "O -2.707 -2.927 -0.867", "O -2.254 -1.855 2.896", "H 1.638 2.783 2.194", "H 3.237 3.791 0.702", "H 0.931 3.597 0.032", "H 1.394 1.494 -3.121", "H 2.916 -0.379 -3.154", "H 3.771 1.869 -2.943", "H 4.951 -1.293 -0.116", "H 4.193 -0.719 2.103", "H 5.538 0.839 0.848", "H -3.160 -2.925 -1.725", "H -2.611 2.340 -1.744", "H -1.189 1.244 -1.848", "H -1.145 2.607 -0.722", "H -3.902 -0.681 0.680", "H -3.299 -1.737 1.779", "H -3.495 -2.182 0.214", "H -1.870 -2.446 -1.013", "H -2.280 -2.719 3.338", "H -1.374 -1.804 2.477"], "intermediate 3": ["F 1.142 -1.002 1.452", "Si -0.426 -1.696 1.189", "F -2.014 -2.278 1.063", "F 0.012 -2.978 2.107", "Ge -0.132 -1.669 -1.178", "Si 2.163 -1.872 -1.800", "Si -1.045 0.403 -1.952", "Si -1.410 -3.432 -2.161", "O 2.667 1.153 1.256", "O 2.429 1.736 -0.025", "C 1.589 2.795 0.021", "C 1.540 3.476 -1.311", "O 0.993 3.135 1.023", "O -1.057 -0.364 2.092", "O -3.548 -0.004 2.542", "O 0.155 1.559 3.119", "H 2.962 -0.711 -1.339", "H 2.743 -3.105 -1.204", "H 2.291 -1.971 -3.279", "H -0.490 0.786 -3.276", "H -2.522 0.284 -2.079", "H -0.755 1.493 -0.987", "H -1.123 -3.557 -3.615", "H -1.092 -4.735 -1.517", "H -2.864 -3.173 -1.997", "H 2.064 0.365 1.255", "H 1.791 2.785 -2.126", "H 0.543 3.909 -1.457", "H 2.284 4.290 -1.297", "H -0.497 0.425 2.512", "H -2.062 -0.239 2.254", "H -4.080 -0.056 1.731", "H -3.709 0.889 2.891", "H 0.884 1.260 3.686", "H 0.576 2.100 2.409"]}, "run_times": ["search by a learned potential (OrbMol-v2) plus a model of solvation (35 atoms): 702 s on 32 vCPUs (Intel Xeon).", "convergence of saddles, with the descents to their ends, by B3LYP-D4 in C-PCM water, in PySCF, 8 runs (35 atoms): 773 to 2,498 s each on 16 vCPUs (AMD EPYC, Intel Xeon).", "relaxation of the lowest candidates by B3LYP-D4 in C-PCM water, in PySCF, 7 runs (35 atoms): 83 to 1,721 s each on 16 vCPUs (AMD EPYC, Intel Xeon).", "vibrations by B3LYP-D4 in C-PCM water, in PySCF, 18 runs (35 atoms): 723 to 1,338 s each on 32 vCPUs (AMD EPYC, Intel Xeon).", "def2-TZVPD single points in PySCF, in four functionals in SMD water, and in ωB97M-V also in C-PCM and a vacuum, 14 runs (35 atoms): 1,404 to 2,129 s each on 8 vCPUs (AMD EPYC, Intel Xeon).", "search by a learned potential (OrbMol-v2) plus a model of solvation, 3 runs (17 to 18 atoms): 131 to 634 s each on 16 vCPUs (AMD EPYC).", "relaxation of the lowest candidates by B3LYP-D4 in C-PCM water, in PySCF, 2 runs (17 to 18 atoms): 310 to 667 s each on 8 vCPUs (AMD EPYC).", "vibrations by B3LYP-D4 in C-PCM water, in PySCF, 3 runs (17 to 18 atoms): 214 to 427 s each on 16 vCPUs (AMD EPYC).", "relaxation of the lowest candidates by B3LYP-D4 in C-PCM water, in PySCF, 3 runs (8 to 18 atoms): 30 to 246 s each on 4 vCPUs (AMD EPYC).", "search by a learned potential (OrbMol-v2) plus a model of solvation, 2 runs (8 to 9 atoms): 22 to 279 s each on 4 vCPUs (AMD EPYC).", "vibrations by B3LYP-D4 in C-PCM water, in PySCF, 2 runs (8 to 9 atoms): 50 to 58 s each on 4 vCPUs (AMD EPYC).", "def2-TZVPD single points in PySCF, in four functionals in SMD water, and in ωB97M-V also in C-PCM and a vacuum, 5 runs (8 to 18 atoms): 44 to 426 s each on 4 vCPUs (AMD EPYC)."]}